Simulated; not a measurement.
{"what": "Modifying a surface, as before an etch: added I, on bare Al(110)", "coverage": "6 I atoms in the cell, which is 6.7 per nm², or 3/4 for each (1×1) cell of the unreconstructed face", "series": "The coverage changes, through 1, 2, 4, 6, 8 and 12 in the cell.", "method": "Plane-wave PAW DFT in our DFT code, with a smooth cutoff centred on 570 eV, a shifted 3×4 mesh, a dipole correction, and Gaussian smearing of 0.2 eV, extrapolated to zero. Slabs and gases were relaxed in r²SCAN+rVV10. RPBE and rev-vdW-DF2 are single points on the r²SCAN+rVV10 structures and lattice, and of those only rev-vdW-DF2 has dispersion. The cell keeps the untreated lattice, so a modified layer can be strained. Energies have no zero-point, thermal or spin–orbit terms, and none is a barrier. Each slab's energy had a search for lower electronic states, spin-polarised ones included. Each gas is the lowest of a few shapes, in each functional's own lowest spin, which needn't be the measured ground state.", "starting_surface": "Al₆₄, over 90.0 Å². The slab was cut from the bulk crystal, with 8 atomic layers. The lowest 3 are held at the bulk's places.", "search": "Basin hopping with short anneals, on the learned potentials PET-MAD-XS and PET-MAD-S (1.6), which have no spin, tried 6,205 structures, with the added atoms on the surface, in its bonds and beneath it. The lowest structures with other added elements were also tried here, first on a learned potential. The structure shown was missed by this coverage's own search, and made from the lowest with another element in the added one's place. The surface's own atoms could move, but none was added or lost. A structure didn't count if a molecule had come off, if two like added atoms had bonded, if one lay among the held atoms, or if it stood over 6 Å above the starting top. DFT calculated 17 of them and relaxed 7, with PET-MAD-S choosing the optimiser's steps. DFT ranked them without spin, apart from the few that had a search for lower states. The lowest in this cell needn't be the real surface's form, nor one that it can reach.", "known_errors": "This kind's check against measurements passed for structures, and missed for energies and levels. In r²SCAN+rVV10, 25 bond lengths of adatoms on metals, Si and Ge were off by a mean 1.3% (0.03 Å), and the commonest site was right in all 30 layers, though for I on Ni(100) the lowest structure was a rebuilt one, and not the measured overlayer. It overbound H, O, Cl and I on metals by a mean 12% of the bond to the free atom (0.41 eV in 14 cases, against a mark of 8%), and by 28% in the four with a halogen. On those 14, rev-vdW-DF2 erred by 12% and RPBE by 5%. They take the lowest calculated coverage, which can be below the measured one. In r²SCAN+rVV10, eight changes of a work function, ionisation energy or electron affinity were off by a mean 38% (0.51 eV, against a mark of 25%), and 11 of 12 measured signs were right. The largest error was 87% (2.6 eV), for O on diamond, where the search found a rebuilt layer that the real surface needn't have. Against nine measured enthalpies of reactions among main-group gases, the bare electronic energies were off by a mean 2% (0.16 eV) in r²SCAN+rVV10, 8% in RPBE, 5% in rev-vdW-DF2 and 2% in HSE06. Against four of tungsten's fluorides, which also lack spin–orbit coupling, r²SCAN+rVV10 overbound by a mean 7% (0.9 eV). Removal energies haven't been checked against measurements, and aren't etch rates. They can jump by several eV between coverages, with how well the hole heals. Of about 1,600 whose remaining atoms another calculation also reached, a fifth were over 10% lower with the rest in its lowest known form. RPBE's removal energies can be far below the others'. In one test each on Si, TiN and HfO₂, relaxing the slabs in RPBE at its own volume raised them by 1, 5 and 19% (up to 0.65 eV), which closed under a fifth of that difference. A second search, twice as hard and from another seed, ended over 0.05 eV a cell above or below the first in 3 of 78 plain overlayers, and in 33 of 76 rebuilt layers. Those 33 differed by a median 3% of the mean reaction energy (0.04 eV), and four by over 10%. On the same structures and one k-point, VASP differed from our DFT code by a mean 0.7% in both 173 reaction energies (0.01 eV) and 100 removal energies (0.03 eV).", "lowest_structure_in_r²SCAN+rVV10": "The added atoms lie on the surface, and break none of its back bonds.", "reaction_energies_eV (negative is downhill)": [{"reaction": "1/2 I₂(g) → I(surface)", "mean_from_the_starting_surface": {"r²SCAN+rVV10": -1.64, "RPBE": -1.05, "rev-vdW-DF2": -1.49}, "methods_on_its_sign": "they agree", "mean_from_4_to_6_in_the_cell": {"r²SCAN+rVV10": -1.41, "RPBE": -0.61, "rev-vdW-DF2": -1.26}}, {"reaction": "I(g) → I(surface)", "mean_from_the_starting_surface": {"r²SCAN+rVV10": -2.68, "RPBE": -2.04, "rev-vdW-DF2": -2.61}, "methods_on_its_sign": "they agree"}, {"reaction": "HI(g) → I(surface) + 1/2 H₂(g)", "mean_from_the_starting_surface": {"r²SCAN+rVV10": -1.59, "RPBE": -1.01, "rev-vdW-DF2": -1.48}, "methods_on_its_sign": "they agree"}], "taking_off_an_atom": {"about": "The energy to take one atom of the surface into the gas, alone or with ligands from within 5 Å. PET-MAD-S ranked up to 12 unlike atoms that have enough within that reach, mostly with only their own and the nearest others, and DFT relaxed what the easiest of those left behind. That had no further search, so each value is an upper bound on its reaction's energy in this cell. A lone atom was taken from a modified site. Bonds and moves are net changes, since a like atom can drop into the hole. Only these products were tried.", "from_this_surface": [{"leaves_as": "AlI(g)", "its_unpaired_electrons_in_r²SCAN+rVV10": 0, "energy_eV": {"r²SCAN+rVV10": 2.59, "RPBE": 1.24, "rev-vdW-DF2": 2.08}, "methods_on_the_sign": "they agree", "bonds_cut": {"Al–Al": 7, "Al–I": 1}, "its_ligands": "It had 1 of its 1 ligand already.", "atoms_tried": 4, "largest_move_of_the_rest_Å": 0.57}, {"leaves_as": "AlI₃(g)", "its_unpaired_electrons_in_r²SCAN+rVV10": 0, "energy_eV": {"r²SCAN+rVV10": 1.94, "RPBE": -0.13, "rev-vdW-DF2": 1.65}, "methods_on_the_sign": "they disagree, though the two with dispersion agree", "bonds_cut": {"Al–Al": 7, "Al–I": 4}, "net_bonds_gained_by_the_rest": {"Al–I": 2}, "its_ligands": "It had 2 of its 3 ligands, and took 1 from other atoms.", "atoms_tried": 4, "largest_move_of_the_rest_Å": 1.51}], "from_the_starting_surface": [{"leaves_as": "Al(g)", "its_unpaired_electrons_in_r²SCAN+rVV10": 1, "energy_eV": {"r²SCAN+rVV10": 3.92, "RPBE": 3.27, "rev-vdW-DF2": 3.48}, "methods_on_the_sign": "they agree", "bonds_cut": {"Al–Al": 7}, "atoms_tried": 3, "largest_move_of_the_rest_Å": 0.09}]}, "the_modified_layer": {"about": "All in r²SCAN+rVV10, as means over each group. For the surface's own atoms, two numbers are the values before and after the modification. Bonds are judged by distance. A back bond joins two of the starting surface's atoms, other than H and terminal groups, and counts as broken once it's 25% longer or another atom has gone into it. ICOHP (more negative for a stronger covalent bond, and not a bond energy) and the bond order ICOBI come from our DFT code's own, still provisional projection, and compare only between bonds of the same elements. Bader's charges are left out where their basins are in doubt. Löwdin's depend on the projection, and show only trends.", "added_atoms": [{"atoms": "4 I, bonded to 2 Al", "height_over_those_Å": 2.28, "Bader_charge_e": -0.72, "Löwdin_charge_e": 0.06, "I–Al": {"length_Å": 2.731, "range_Å": [2.6, 2.86], "ICOHP_eV": -3.41, "ICOBI": 0.56}}, {"atoms": "2 I, bonded to 1 Al", "height_over_those_Å": 2.57, "Bader_charge_e": -0.7, "Löwdin_charge_e": -0.14, "I–Al": {"length_Å": 2.571, "ICOHP_eV": -5.14, "ICOBI": 0.85}}], "lowest_and_highest_added_atom_over_the_starting_top_Å": [2.29, 2.64], "mean_distance_to_the_nearest_like_added_atom_Å": {"I": 3.76}, "the_surface's_atoms": [{"atoms": "6 Al, bonded to 1 I of the added atoms", "rise_Å": -0.05, "Bader_charge_e": [-0.07, 0.39], "change_of_Löwdin_charge_e": 0.05, "back_bonds_an_atom": {"before": 7.0, "kept": 7.0}, "kept_back_bonds": {"to": "Al", "length_Å": [2.789, 2.781], "ICOHP_eV": [-2.21, -2.1], "ICOBI": [0.37, 0.311]}}, {"atoms": "2 Al, bonded to 2 I of the added atoms", "rise_Å": 0.14, "Bader_charge_e": [-0.07, 0.58], "change_of_Löwdin_charge_e": 0.13, "back_bonds_an_atom": {"before": 7.0, "kept": 7.0}, "kept_back_bonds": {"to": "Al", "length_Å": [2.789, 2.866], "ICOHP_eV": [-2.21, -1.77], "ICOBI": [0.371, 0.271]}}], "broken_back_bonds_in_the_cell": 0}, "levels_eV": {"work_function_before_and_after": {"r²SCAN+rVV10": [4.18, 4.73], "RPBE": [4.03, 4.52], "rev-vdW-DF2": [4.26, 4.8]}, "its_change": {"r²SCAN+rVV10": 0.55, "RPBE": 0.49, "rev-vdW-DF2": 0.54}}, "other_structures": {"others_that_r²SCAN+rVV10_relaxed_to_within_0.01_to_0.2_eV_a_cell": 5, "some_with_other_sites_or_bonds (which needn't be the next lowest)": [{"r²SCAN+rVV10_energy_above_this_one_eV_a_cell": 0.02, "added_atoms": "4 I bonded to 1 Al; 2 I bonded to 2 Al. Broken bonds of the surface's own: 0."}, {"r²SCAN+rVV10_energy_above_this_one_eV_a_cell": 0.14, "added_atoms": "3 I bonded to 1 Al; 3 I bonded to 2 Al. Broken bonds of the surface's own: 6."}]}, "structure": {"about": "Relaxed in r²SCAN+rVV10, in Cartesian Å, and without its 40 deepest atoms.", "cell": [[11.281, 0.0, 0.0], [0.0, 7.977, 0.0], [0.0, 0.0, 29.0]], "added": ["I 2.82 0.00 14.45", "I 8.46 3.99 14.45", "I 0.94 3.99 14.11", "I 6.58 0.00 14.11", "I 10.34 7.98 14.11", "I 4.69 3.99 14.11"], "others": ["Al 8.46 0.00 11.95", "Al 2.82 3.99 11.95", "Al 2.82 0.00 11.88", "Al 8.46 3.99 11.88", "Al 11.21 3.99 11.71", "Al 5.57 0.00 11.71", "Al 0.07 0.00 11.71", "Al 5.71 3.99 11.71", "Al 1.43 5.96 10.49", "Al 1.43 2.01 10.49", "Al 7.07 6.00 10.49", "Al 7.07 1.98 10.49", "Al 9.85 1.98 10.49", "Al 4.21 5.96 10.49", "Al 4.21 2.01 10.49", "Al 9.85 6.00 10.48", "Al 8.46 3.99 9.02", "Al 2.82 0.00 9.02", "Al 8.46 0.00 8.99", "Al 2.82 3.99 8.99", "Al 0.01 3.99 8.97", "Al 5.65 0.00 8.97", "Al 11.27 0.00 8.97", "Al 5.63 3.99 8.97"]}, "run_times": ["r²SCAN+rVV10 relaxation of the starting surface in our DFT code, with other functionals' single points (64 atoms): 290 s on 16 vCPUs (AMD EPYC).", "r²SCAN+rVV10 relaxations of a gas in our DFT code, with other functionals' single points, 7 runs (1 to 4 atoms): 29 to 1,029 s each on 8 vCPUs (AMD EPYC, Intel Xeon).", "relaxations with the treatment undone, on the learned potential PET-MAD-S (1.6): 26 s on 32 vCPUs (AMD EPYC 9755).", "r²SCAN+rVV10 relaxations of the surfaces that products leave behind, in our DFT code, with other functionals' single points, 2 runs (63 to 68 atoms): 539 to 606 s each on 32 vCPUs (AMD EPYC).", "basin hopping on the learned potentials PET-MAD-XS and PET-MAD-S (1.6), 2 runs (70 atoms): 876 to 1,039 s each on 16 vCPUs (AMD EPYC).", "r²SCAN+rVV10 relaxations of a coverage's candidates in our DFT code, with other functionals' single points, 2 runs (70 atoms): 438 to 1,059 s each on 32 vCPUs (AMD EPYC).", "relaxations with a learned potential, and not DFT (70 atoms): 2 s on one shared H100."]}